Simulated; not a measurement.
{"formula": "La3Pd3Al8", "space_group": "Immm", "property": "plasma frequency and Fermi velocity", "method": {"name": "r²SCAN", "program": "The DFT code and BoltzTraP2 26.3.1", "known_error": "In our tests on 28 metals, its plasma frequencies missed the measured ones by 13% in the median and were mostly too high, most of all in the magnets Fe and FeSn, at 1.7 and 2.6 times the measured."}, "notes": ["BoltzTraP2 interpolated the bands from 901 irreducible k-points. The sums over the Fermi surface are at 300 K, without spin–orbit coupling. The plasma frequency is Drude's, unscreened. All electrons are taken to have one mean free path λ, which isn't calculated. Correlations that make electrons heavier are left out."], "structure": {"cell": {"a": 4.438, "b": 10.199, "c": 12.549}, "sites": [["La", "2a", 0, 0, 0], ["La", "4i", 0, 0, 0.3158], ["Pd", "2d", 0.5, 0, 0.5], ["Pd", "4h", 0, 0.22, 0.5], ["Al", "8l", 0, 0.2815, 0.1181], ["Al", "8l", 0, 0.361, 0.3322]], "relaxed_in": "r²SCAN", "starting_structure": "a calculated one from the Alexandria database"}, "values": {"plasma_frequency_eV": 2.45, "rms_fermi_velocity_1e5_m_per_s": 3.38, "resistivity_times_mean_free_path_1e-16_ohm_m2": 30.3, "lowest_plasma_frequency_eV": 2.14, "highest_plasma_frequency_eV": 2.81, "resistivity_times_mean_free_path_along_best_axis_1e-16_ohm_m2": 24.4, "resistivity_times_mean_free_path_along_worst_axis_1e-16_ohm_m2": 37.7}, "ground_state": {"method": "r²SCAN", "program": "dft", "energy_above_hull_meV_per_atom": 68, "magnetic_order": "none"}, "notes_on_the_results": {"notes": ["The plasma frequency is 2.81 eV along a, 2.36 along b and 2.14 along c, with a root mean square of 2.45. On their own k-mesh, these sums have 0.41 states per eV and atom at the Fermi level.", "The resistivity times λ is 24.4 × 10⁻¹⁶ Ω m² along a, 31.7 along b and 37.7 along c, with a harmonic mean of 30.3."]}, "run_times": {"this_property": ["r²SCAN single point with band energies, 7 runs (14 atoms, 160 k-points): from 9 s (bands at 54 k-points) to 41 s (bands at 901 k-points) on 16 vCPUs (AMD EPYC), summing to 2.4 min.", "BoltzTraP2, band interpolation and Boltzmann transport, 4 runs (14 atoms, 6 bands): from 3 s (54 irreducible k-points) to 6 s (901 irreducible k-points) on 4 vCPUs (AMD EPYC), summing to 15 s.", "Together these used 39 vCPU-minutes."]}}